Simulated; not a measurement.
{"fragment": "CO2", "formula": "CO2", "covered_by": "CO*, 6 in the cell, or 6.2 a nm²", "face": "CsCl-type RuSi(110)", "about": "Part of a network of reactions for the thermal atomic layer deposition of RuSi on itself. The slab was cut from the crystal at rev-vdW-DF2's lattice (a = 2.931 Å), and is 6.3 Å thick, with its lowest 50% of atoms held and Ru and Si outermost. In rev-vdW-DF2 it had the lowest surface energy of 8 endings of 5 low-index faces that aren't polar, each in its smallest cell, at chemical potentials midway between those of the film's equilibria with its two neighbouring solids. In rev-vdW-DF2's tests of this slab with Cl, CO and an adatom, a finer k-mesh than the energies' moved an energy of adsorption by up to 0.03 eV (1.5%), a wider cell (where the site was the same) by 0.02 eV (1.1%), and more held layers by 0.04 eV (2.2%), where the percentages are of those energies' mean size. The film is taken to be this form of the crystal, though it may grow in another, or be amorphous.", "method": "Plane-wave PAW DFT in our DFT code. rev-vdW-DF2 made the structures and vibrations, from starts that learned potentials proposed, and r²SCAN+rVV10, optB88-vdW and RPBE are single points on those structures. optB88-vdW is close kin to rev-vdW-DF2, so their agreement shows little. RPBE has no dispersion, so it binds large fragments too weakly, to the slab and to each other. A star marks what is adsorbed. Energies are electronic, with no zero-point energy unless they say so. PET-MAD ran with D3 dispersion. The slab is Ru32Si32, with its lowest 32 atoms held, in a cell of 0.97 nm² by 25 Å, with a dipole correction. Its k-mesh is 2×2 shifted for structures and 3×3 for energies, which are extrapolated from a Gaussian smearing of 0.2 eV. Each energy had a search for lower electronic states. rev-vdW-DF2's also tested for a magnet, and the other methods have spin only where it found one. In a bond or a structure the slab's atoms are marked (s) and the layer's (l), and z is from the slab's highest atom under the layer alone. Atoms count as bonded within 1.22 times the sum of their covalent radii plus 0.1 Å, and hollows of different stacking aren't told apart. Wavenumbers are with the slab held still, so by the reduced mass the stretch of a bond to one of its atoms is too low, by up to about half where that atom is much the lighter. The layer is held still too, so the stretch of a heavy atom's bond to one of its light atoms can be several times too low. The layer's copies are spectators, and whatever the equation names is added to them. Every structure has that same count, which stay whole on the slab but are arranged anew, and its energy is taken against the layer alone, as its own search arranged it, which needn't be the lowest way. What is added can squeeze the spectators into the rest of a small cell, which can cost more than on a wide face at this coverage. Only a metal atom that is added, bare or in a complex, may bond to spectators, and not if one of its ligands is their like. Any other bond to one counts as another species, and so as another step. Whether such a layer would form, or last at a process's temperature, isn't tested here.", "the_layer_alone_in_rev-vdW-DF2": {"copies_by_their_bonds": {"C to 1 Ru": 6}}, "known_errors": ["Against 9 binding energies of H, O and small molecules on Ru, Rh and Ir, derived from measurements, the mean absolute error was 0.33 eV (29% of the mean size) in rev-vdW-DF2, 0.49 (43%) in r²SCAN+rVV10, 0.33 (29%) in optB88-vdW and 0.29 (25%) in RPBE. In rev-vdW-DF2, all of them were too strong. RPBE's error is mostly that of NH₃ and two alkanes, which it binds too weakly or not at all. In rev-vdW-DF2, 7 differences between them of over 0.2 eV (0.61 on average) were 25% off, and 100% had the right sign. So rev-vdW-DF2 missed our pass mark (0.2 eV and 25%, with differences under 50% off and 85% right in sign). Trends between faces are barely tested. No measured case had a halogen, a precursor or a large ligand, or was on Mo or a compound.", "That check is of clean faces. Among spectators only two values were checked, water's binding among O on Ru and CO's barrier to burning among O on Rh (with 0.44 of a layer, against the measured 0.5), and the mean absolute error was 0.18 eV (20% of the mean size) in rev-vdW-DF2, 0.33 (37%) in r²SCAN+rVV10, 0.18 (21%) in optB88-vdW and 0.27 (30%) in RPBE. These are too few for a pass.", "A lower arrangement may exist. A fragment that is no step's reactant has seldom had such a start.", "Of 161 random states and tops on covered faces, a search twice as long from another seed found one lower by over 0.1 eV for 29 (18%), by 1.12 eV at most, and only a higher one for 25. It found one for 1 of the 2 that had none.", "In 14 random cases with no spin in the narrower cells, VASP's r²SCAN+rVV10 gave the saddles' heights over their two ends within 0.008 eV of this program's on average (1.0% of their mean size), and 0.04 eV at worst."], "search": "The learned potential PET-MAD relaxed 72 starts, and then 32 changes to the lowest. Another learned potential relaxed the lowest again. DFT relaxed 5 of the proposed structures.", "reaction": "CO2(g) → CO2*", "its_energy_eV": {"covered": {"rev-vdW-DF2": -0.21, "r²SCAN+rVV10": -0.28, "optB88-vdW": -0.28, "RPBE": 0.1, "range": "0.38 eV, 175% of their mean size (0.07 eV without RPBE)", "signs": "differ, but only by RPBE's"}, "clean": {"rev-vdW-DF2": -0.16, "r²SCAN+rVV10": -0.23, "optB88-vdW": -0.21, "RPBE": 0.09}}, "rise_from_the_clean_face_eV": {"rev-vdW-DF2": -0.04, "r²SCAN+rVV10": -0.05, "optB88-vdW": -0.07, "RPBE": 0.02, "range": "0.09 eV, of values near zero (0.03 eV without RPBE)", "signs": "too near zero to tell"}, "in_rev-vdW-DF2": {"bonded": "it lies clear of the slab", "bonded_on_the_clean_face": "no bond to the slab", "bonds_to_the_slab_Å": "none, and the nearest contact is 3.65 Å", "own_bonds_Å": {"O1–C2": 1.17, "C2–O3": 1.17}, "bader_charge_e": -0.01, "bader_charges_e": {"O1": -1.07, "C2": 2.18, "O3": -1.12}, "work_function_eV": {"the_layer_alone": 5.67, "with_it": 5.65}, "wavenumbers_cm-1": "13 36 46 71 81 632 634 1319 2347", "to_the_nearest_spectators_Å": ["C2–O(l) 3.07", "C2–O(l) 3.12", "O3–C(l) 3.20"], "structure_Å": "O1 0.00 0.00 5.23; C2 -0.47 0.34 4.22; O3 -0.93 0.69 3.20; O(l) -1.15 -2.41 3.03; O(l) 2.02 1.81 3.02; C(l) -3.18 2.53 1.87"}, "run_times": ["a search for a fragment's layers with the learned potential PET-MAD (92 atoms): 1,372 s on 16 vCPUs (AMD EPYC).", "anneals by molecular dynamics, and relaxations with a learned potential, and not DFT (76 atoms): 104 s on one shared H100.", "relaxations with a learned potential, and not DFT, 2 runs (76 to 79 atoms): 1 s each on one shared H100.", "rev-vdW-DF2 relaxation of a slab in our DFT code, 9 runs (76 to 79 atoms): 76 to 214 s each on 16 vCPUs (AMD EPYC, Intel Xeon).", "rev-vdW-DF2 single point on a slab in our DFT code, with a search for lower electronic states, 5 runs (76 to 79 atoms): 21 to 244 s each on 16 vCPUs (AMD EPYC).", "a search for a fragment's poses with the learned potential PET-MAD (67 atoms): 454 s on 16 vCPUs (AMD EPYC).", "a search for a fragment's poses among spectators with the learned potential PET-MAD (79 atoms): 176 s on 16 vCPUs (AMD EPYC).", "r²SCAN+rVV10 single point on a slab in our DFT code, with a search for lower electronic states, 2 runs (76 to 79 atoms): 102 to 108 s each on 16 vCPUs (AMD EPYC).", "optB88-vdW single point on a slab in our DFT code, with a search for lower electronic states, 2 runs (76 to 79 atoms): 35 to 88 s each on 16 vCPUs (AMD EPYC, Intel Xeon).", "RPBE single point on a slab in our DFT code, with a search for lower electronic states, 2 runs (76 to 79 atoms): 40 to 74 s each on 16 vCPUs (Intel Xeon).", "rev-vdW-DF2 force constants of an adsorbate by finite differences in our DFT code (79 atoms): 372 s on 16 vCPUs (AMD EPYC)."]}